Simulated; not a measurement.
{"formula": "KAuNpSe3", "space_group": "Cmcm", "property": "band gap", "method": {"name": "HSE06, without phonons or spin–orbit coupling", "program": "dft", "known_error": "We have no test on such magnets, and in our tests on four magnetic dioxides of actinides HSE06 missed the measured gap by 0.3 eV on average."}, "notes": ["The least direct gap is taken within one spin.", "HSE06's band edges were sought on its k-mesh, at points where the ground state's bands lie at or near their edges, and where its own levels pointed to a narrower gap. So a place that symmetry doesn't fix is usually taken from those bands, and is only rough.", "Spin–orbit coupling, which is left out, splits a partly filled f shell, and may change this gap markedly.", "Coordinates of k are in the reciprocal axes of the conventional cell.", "The remaining notes are on the crystal's structure and ground state.", "A partly filled 5f shell has several states in r²SCAN, and a calculation can end in one that is up to 0.1 eV per atom above the lowest, with another gap and another ranking of the magnetic orders.", "The ground state's moments on neptunium are the spins alone, without the orbital moments that spin–orbit coupling brings. The real moments on neptunium, and their order, may be quite different, or they may vanish.", "r²SCAN puts the filled 5f levels of neptunium too high and the empty ones too low, so the real gap may be much wider than r²SCAN's.", "r²SCAN+rVV10 can choose the wrong magnetic order, or give one to a crystal that really has none."], "caution": "The crystal's structure or ground state is in some doubt; see the notes after the results.", "structure": {"cell": {"a": 4.169, "b": 14.374, "c": 10.67}, "sites": [["K", "4c", 0, 0.2492, 0.25], ["Au", "4c", 0, 0.5425, 0.25], ["Np", "4a", 0, 0, 0], ["Se", "4c", 0, 0.9276, 0.25], ["Se", "8f", 0, 0.3671, 0.5444]], "relaxed_in": "r²SCAN+rVV10", "starting_structure": "a calculated one from the Open Quantum Materials Database"}, "values": {"band_gap_eV": 1.37, "gap_type": "between opposite spins", "valence_top_at": "Γ", "conduction_bottom_at": "near k = (0.35, 1, 0)", "least_direct_gap_eV": 1.64, "least_direct_gap_at": "zone-boundary point k = (0, 1, 0)", "band_gap_with_spin_orbit_eV": null}, "ground_state": {"method": "r²SCAN+rVV10", "program": "dft", "energy_above_hull_meV_per_atom": 0, "band_gap_eV": 0.74, "band_gap_with_spin_orbit_eV": 0.67, "magnetic_order": "ferromagnetic", "kind_of_order_is_decided_in_this_method": false}, "notes_on_the_results": {"notes": ["The valence top is in the minority spin, and the conduction bottom in the other.", "HSE06 with spin–orbit coupling isn't set up here for magnets. The change that the coupling makes in r²SCAN+rVV10 would leave a gap of 1.29 eV, but what it does to this partly filled shell there needn't hold in HSE06.", "The remaining notes are on the crystal's structure and ground state.", "The magnetic order is undecided, since the states that were compared may fill their orbitals differently.", "An earlier run with moments ended about 28 meV per atom below the ground state that is given, in a state of the electrons that the final runs didn't find again. So the crystal's energy is probably too high by about that, and the differences between its magnetic orders are in doubt."]}, "run_times": {"this_property": ["HSE06 single point with band energies, 2 runs (12 atoms, 24 k-points, bands at 7 k-points, spin-polarised): 16 min each on 16 vCPUs (Intel Xeon).", "PBEsol+U single point, 2 runs (12 atoms, 10 k-points, spin-polarised): 23 s to 2.9 min each on 4 vCPUs (Intel Xeon).", "PBEsol+U search for the lowest filling of the orbitals (12 atoms, 10 k-points, spin-polarised, light settings): 45 s on 4 vCPUs (Intel Xeon).", "Together these used 8.8 vCPU-hours."]}}